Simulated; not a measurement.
{"formula": "Ba6P3S", "space_group": "P2_1/c", "property": "orbital make-up of the electronic states", "method": {"name": "r²SCAN+rVV10, with Löwdin's projections of the states", "program": "our DFT code", "known_error": "In our tests on 61 crystals, our DFT code and VASP agreed within 0.05 eV on a centre and 1 point on a share nine times in ten, but another choice of orbitals often changes a share by 10 to 60% of itself, and typically moves a centre by 0.1 eV, or by 0.3 for an early metal's d and 0.7 for a metal's p."}, "notes": ["Our DFT code projects the states on free atoms' orbitals, made orthogonal by Löwdin's method, and our own script averages over energy, so counts and shares are approximate.", "A shell's centre is the mean energy of the middle 80% of its filled states, over all its element's atoms, and its marks are the means around their 10% and 90% points. Its count includes its share of the bonds, so a formally empty shell has one too.", "Energies are from the Fermi level, and states are counted down to −17 eV. A shell may have gaps between its marks, so its centre is a mean and needn't be a level. Weight in a distant band can pull a mark far out, and the centre too.", "Densities of states are of both spins, and are converged to about 5%, except beside narrow peaks and in dips. Those at the Fermi level are averaged over about 0.1 eV, so beside a steep edge they take in its tail.", "The rest of the states lies in shells that aren't named, such as most elements' outer s, or in no orbital, as between the atoms. Most metals' empty p shells aren't projected on, so their neighbours' counts and shares take in part of that weight.", "The empty d shell of Ba is projected on for the shares, and not for the counts.", "The d shell of Ba is wide enough to take in part of the neighbours' states, so its weight at the Fermi level can be too high.", "These states are calculated without spin–orbit coupling, which would split Ba 5p.", "The remaining notes are on the crystal's structure and ground state.", "r²SCAN+rVV10 can give a metal moments that are too large, or that the real one lacks, and can choose the wrong order."], "caution": "The crystal's structure or ground state is in some doubt; see the notes after the results.", "values": {"filled_shells": {"Ba 5p": {"electrons_per_atom": 6.0, "centre_eV": -14.22, "lower_mark_eV": -14.6, "upper_mark_eV": -13.8}, "P 3p": {"electrons_per_atom": 4.9, "centre_eV": -1.92, "lower_mark_eV": -2.6, "upper_mark_eV": -1.5}, "S 3p": {"electrons_per_atom": 5.5, "centre_eV": -3.78, "lower_mark_eV": -4.0, "upper_mark_eV": -3.2}}, "states_at_the_fermi_level_per_eV_per_atom": 0.3, "mean_states_per_eV_per_atom_in_ranges_from_the_fermi_level": {"−1.5 to 0 eV": 0.15, "−0.3 to 0 eV": 0.25, "0 to 0.3 eV": 0.36, "0 to 1.5 eV": 0.81}, "shares_at_the_fermi_level_percent": {"Ba 5d": 68, "P 3p": 8, "S 3p": 2, "the rest": 22}, "states_at_the_fermi_level_per_eV_per_atom_of_its_element": {"Ba 5d": 0.34, "P 3p": 0.084, "S 3p": 0.047}}, "structure": {"cell": {"a": 7.668, "b": 8.525, "c": 13.674, "beta": 122.91}, "sites": [["Ba", "4e", 0.0908, 0.0632, 0.2499], ["Ba", "4e", 0.264, 0.6895, 0.0828], ["Ba", "4e", 0.4011, 0.1852, 0.0803], ["P", "2a", 0, 0, 0], ["P", "4e", 0.3022, 0.0994, 0.7521], ["S", "2d", 0.5, 0, 0.5]], "relaxed_in": "r²SCAN+rVV10", "starting_structure": "a calculated one from the Alexandria database"}, "ground_state": {"method": "r²SCAN+rVV10", "program": "our DFT code", "energy_above_hull_meV_per_atom": 108, "magnetic_order": "ferromagnetic", "kind_of_order_is_decided_in_this_method": false}, "notes_on_the_results": {"notes": ["Within 1.5 eV of the Fermi level the density of states, per eV and atom and averaged over about 0.1 eV, is highest (1.51) at the lower end of that range. Unaveraged, it is under 0.002, as in a gap or a very light band, from about −1.27 to −0.77 eV.", "The remaining notes are on the crystal's structure and ground state.", "The magnetic order is undecided, since a rougher run with opposed spins, which are slight within the atomic spheres, ended near or below parallel spins and wasn't followed up."]}, "run_times": {"this_property": ["Our DFT code, r²SCAN+rVV10 single point with density of states, 4 runs (20 atoms, 60 k-points, 432-point k-mesh for the density of states, spin-polarised): 4.8 to 8.0 min each on 16 vCPUs, summing to 25 min.", "Of these, the runs added for the analysis of the shells (methods run: r²SCAN+rVV10) used 2.8 vCPU-hours.", "Of these, the runs added for the analysis of the Fermi level (methods run: r²SCAN+rVV10) used 3.9 vCPU-hours.", "A calculation may also rest on runs that weren't added for it."]}}